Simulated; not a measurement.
{"formula": "SrCu2O2", "space_group": "I4_1/amd", "property": "relaxed structure and ground state", "method": {"name": "B3LYP", "program": "dft", "in_general": "The crystal is relaxed with density functional theory in a plane-wave PAW code, using B3LYP, a hybrid functional that was fitted to molecules, with a fifth of exact exchange, with spin. DFT starts from a learned potential's guess (PET-MAD or PET-OMat) where that lies near the starting structure, and from the starting structure too where the guess goes far. A few collinear magnetic orders are tried wherever a moment survives, and the relaxation keeps the starting symmetry unless such an order lowers it. All this is at 0 K, for perfectly ordered crystals, without zero-point energy, spin–orbit coupling, a Hubbard U or long-range dispersion forces. Here r²SCAN relaxes each crystal first and searches its magnetic orders. B3LYP then relaxes it again on a coarser k-mesh, and its energy is corrected to the usual mesh by the change that r²SCAN shows between the two. In HSE06, where we tested it, that leaves an error of about 2 meV per atom in an insulator, and up to 20 in a metal. Where both functionals give a crystal no moments and a gap of over 0.15 eV, and r²SCAN shows that the coarser mesh displaces its structure, that is corrected in the same way."}, "structure": {"origin_choice": 2, "cell": {"a": 5.618, "c": 9.802}, "sites": [["Sr", "4a", 0, 0.75, 0.125], ["Cu", "8d", 0, 0, 0.5], ["O", "8e", 0, 0.25, 0.1269]], "relaxed_in": "B3LYP", "starting_structure": "a calculated one from the Materials Project", "before_relaxation": {"space_group": "I4_1/amd", "origin_choice": 2, "cell": {"a": 5.451, "c": 9.829}, "sites": [["Sr", "4a", 0, 0.75, 0.125], ["Cu", "8d", 0, 0, 0.5], ["O", "8e", 0, 0.25, 0.1248]]}}, "values": {"volume_Å3_per_atom": 15.47, "density_g_per_cm3": 5.3, "formation_energy_eV_per_atom": -1.624, "band_gap_eV": 3.74, "least_direct_gap_eV": 3.74, "magnetic_order": "none"}, "notes_on_the_results": {"notes": ["Relaxed SrCu₂O₂: space group I4_1/amd, 10 atoms in the primitive cell, 15.47 Å³ per atom, 5.30 g/cm³", "Neighbours: Sr has 6 O (2 at 2.47 and 4 at 2.81 Å, the nearest two 180° apart) [SrO₆ octahedron, uneven bonds]. Cu has 2 O at 1.85 Å (180° apart) and 2 Cu at 2.81 Å. O has 2 Cu at 1.85 Å (99° apart) and 3 Sr (1 at 2.47 and 2 at 2.81 Å). The shortest Sr–Cu distance is 3.37 Å and Sr–Sr 3.73 Å.", "Formation energy: −1.624 eV per atom, from fcc Sr (space group Fm-3m), fcc Cu (space group Fm-3m) and O₂ molecules.", "Magnetism: no moments.", "r²SCAN had relaxed the crystal to 14.60 Å³ per atom.", "Band gap (B3LYP): 3.74 eV, direct, at Γ. On this structure r²SCAN's gap is 2.09 eV, and direct."]}, "run_times": {"this_calculation": ["r²SCAN single point, 4 runs (10 atoms): from 7 s (32 k-points) to 12 s (245 k-points) on 4 vCPUs, summing to 35 s.", "r²SCAN relaxation (10 atoms, 75 k-points, 4 steps): 12 s on 4 vCPUs (Intel Xeon 6975P-C).", "B3LYP relaxation (10 atoms, 32 k-points, 6 steps): 18 s on 16 vCPUs (AMD EPYC).", "r²SCAN single point with band energies, 2 runs (10 atoms, 75 k-points): 7 s (bands at 3 k-points) and 13 s (bands at 61 k-points) on 4 vCPUs.", "B3LYP single point (10 atoms, 75 k-points): 9 s on 16 vCPUs (AMD EPYC).", "Together these used 12 vCPU-minutes."]}}